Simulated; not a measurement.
{"formula": "K2BaHgSb2", "space_group": "Pmc2_1", "property": "spin–orbit splittings at the band edges", "method": {"name": "r²SCAN with spin–orbit coupling", "program": "dft", "known_error": "In our tests on 11 semiconductors with no atom heavier than tellurium, r²SCAN's split-off energies were typically 5% under the measured ones (in Carrier and Wei, arXiv:cond-mat/0403409), while its gaps are usually too narrow, and its spin splittings have had only one test against measurement (Sakano et al., arXiv:1205.3005)."}, "notes": ["The bands, and so the gap, were made self-consistent with spin–orbit coupling, with no atom moved.", "The remaining notes are on the crystal's structure and ground state.", "With spin–orbit coupling a gap in r²SCAN+rVV10 is usually too narrow, so it needn't be nearer the real one than the gap without."], "caution": "The crystal's structure or ground state is in some doubt; see the notes after the results.", "structure": {"cell": {"a": 5.013, "b": 9.794, "c": 8.574}, "sites": [["K", "2a", 0, 0.1619, 0], ["K", "2b", 0.5, 0.0753, 0.3274], ["Ba", "2a", 0, 0.454, 0.3527], ["Hg", "2b", 0.5, 0.3226, 0.6898], ["Sb", "2a", 0, 0.1776, 0.6094], ["Sb", "2b", 0.5, 0.384, 0.0684]], "relaxed_in": "r²SCAN+rVV10", "starting_structure": "a calculated one, made by putting other elements into a structure from the Materials Project or the Crystallography Open Database and relaxing it with the learned potential PET-OMat"}, "values": {"r²SCAN_gap_without_the_coupling_eV": 0.14, "r²SCAN_gap_with_the_coupling_eV": 0.0}, "ground_state": {"method": "r²SCAN+rVV10", "program": "dft", "energy_above_hull_meV_per_atom": 0, "magnetic_order": "none"}, "notes_on_the_results": {"notes": ["With the coupling any gap is under 0.05 eV in this functional, so there are no band edges to tell of.", "HSE06 with the coupling keeps a gap, of 0.15 eV.", "The remaining notes are on the crystal's structure and ground state.", "In r²SCAN+rVV10, a gap as narrow as this crystal's is often half the real one, or less."]}, "run_times": {"this_property": ["r²SCAN single point, 2 runs (12 atoms): 27 s (24 k-points) and 72 s (108 k-points) on 4 vCPUs (Intel Xeon).", "r²SCAN single point with band energies (12 atoms, 48 k-points, bands at 88 k-points): 42 s on 16 vCPUs (Intel Xeon).", "r²SCAN single point with band energies, 2 runs (12 atoms, 48 k-points): 36 s (bands at 8 k-points) and 43 s (bands at 4 k-points) on 4 vCPUs (Intel Xeon).", "r²SCAN+SOC single point with band energies (12 atoms, 32 k-points, with a search for the band edges over many further k-points): 1.8 min on 16 vCPUs (AMD EPYC).", "Together these used 52 vCPU-minutes."]}}